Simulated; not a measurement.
{"formula": "AcBrF2", "space_group": "Cmcm", "property": "refractive index and optical absorption", "method": {"name": "r²SCAN by independent particles, moved to HSE06's gap, without excitons, local fields, phonons or spin–orbit coupling", "program": "dft", "known_error": "In our tests on 54 crystals with direct gaps over 1.2 eV, it missed the refractive index measured below the gap by 3% on average, while Abbe numbers were about a quarter too high, and absorption near the edge was often only half the measured."}, "notes": ["The onsets rest on HSE06's gap, which is too narrow in such halides, and leave out excitons, which lower a real edge and so take back part of that error. In our tests on five, that gap lay from 1.5 eV under the measured edge of absorption to 0.3 above it.", "The remaining notes are on the crystal's structure and ground state.", "The gap of a halide in r²SCAN is typically 25 to 35% too narrow, by our tests."], "caution": "The crystal's structure or ground state is in some doubt; see the notes after the results.", "structure": {"cell": {"a": 4.229, "b": 11.354, "c": 7.356}, "sites": [["Ac", "4c", 0, 0.2238, 0.25], ["Br", "4c", 0, 0.9445, 0.25], ["F", "8f", 0, 0.3129, 0.5652]], "relaxed_in": "r²SCAN", "starting_structure": "a calculated one from the Alexandria database"}, "values": {"refractive_index_at_long_wavelengths": 1.75, "electronic_permittivity": 3.08, "refractive_index_at_589_nm": 1.78, "refractive_index_at_589_nm_by_polarisation": {"along a": 1.76, "along b": 1.85, "along c": 1.72}, "birefringence_at_long_wavelengths": 0.116, "birefringence_at_589_nm": 0.126, "abbe_number": 46, "onset_of_direct_absorption_at_1_per_μm_eV": 6.33, "onset_above_band_gap_eV": 0.23, "onset_of_direct_absorption_at_10_per_μm_eV": 6.93, "direct_absorption_at_589_nm_per_μm": 0, "efficiency_of_an_ideal_solar_cell_0.5_μm_thick_by_direct_absorption_percent": 0.0}, "ground_state": {"method": "r²SCAN", "program": "dft", "energy_above_hull_meV_per_atom": 22, "magnetic_order": "none"}, "notes_on_the_results": {"notes": ["Every transition is moved up by 0.54 eV, which makes the least direct gap 6.14 eV, as in HSE06. The band gap in HSE06 is 6.10 eV, and without phonons nothing is absorbed between the two.", "The transition across r²SCAN's least direct gap, at Γ, is allowed: its Kane energy 2|p|²/m is 1.85 eV, as a mean over polarisations (0.00 along a, 0.00 along b and 5.6 along c).", "Some polarisation reaches 1 per μm at 6.16 eV, and at 6.93 eV all of them do, a spread of 0.77 eV. By axis, it is first reached at 6.81 eV along a, 6.93 eV along b and 6.16 eV along c.", "Up to 13 eV, the mean ε₂, smoothed by 0.1 eV, has peaks of 6.0 at 7.9 eV and 3.4 at 12.5 eV.", "The remaining notes are on the crystal's structure and ground state.", "The crystal lies 22 meV per atom above another structure of this formula, one from our own calculations in space group R-3m."]}, "run_times": {"this_property": ["HSE06 single point with band energies (8 atoms, 45 k-points, bands at 4 k-points): 19 s on 16 vCPUs (Intel Xeon).", "r²SCAN single point with independent-particle optics, 2 runs (8 atoms, 96 k-points): 10 s (1 k-point for the optics, 46 empty bands) and 76 s (61 empty bands, k·p interpolation between the k-points) on 4 vCPUs (AMD EPYC).", "Together these used 11 vCPU-minutes."]}}